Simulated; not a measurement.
{"film": "amorphous In–Ga–Zn oxide (In:Ga:Zn = 1:1:4)", "defect": "one H in an oxygen vacancy", "method": "Plane-wave PAW DFT in VASP 6.6.1, with the potentials In_d, Ga_d_GW, Zn, O and H, at 450 eV, in a periodic amorphous cell of about 72 metal atoms, made self-consistent at the one k-point (¼, ¼, ¼). Each run begins with a rough one in PBEsol, which in a charged cell gives a BRMIX warning, as it starts from neutral atoms. Every run is a single point at a structure that r²SCAN relaxed in our DFT code, in a cell that a learned potential had quenched. A defect's structure is a minimum from a search about one site. It needn't be the lowest there, nor its charge the stable one. The cell has one defect for about 100 O, and a uniform background cancels any charge. Its O are matched to the perfect film's by the least movement, which also names any vacant site, and a distance from the defect is from the nearest of that site and its H. r²SCAN and LAK are meta-GGAs, and HSE06 is a screened hybrid. A hyperfine coupling, as ESR or ENDOR sees it, is between the cell's one unpaired electron and a nucleus, with the atoms at rest, scalar relativity and no spin–orbit coupling. It has an isotropic (Fermi contact) part and a dipolar one, and its principal values include both. The core's polarisation is included for O, and left out for the metals. The nuclear g-factors are 5.586 for ¹H, −0.758 for ¹⁷O, 1.231 for ¹¹⁵In, 1.344 for ⁶⁹Ga and 0.350 for ⁶⁷Zn, from PySCF's table. An atom's spin is that within its own sphere, so the atoms' spins add up to less than one, and H's small sphere holds only about 37% of a neutral H atom's. The spread is the share of the atoms over which the spin lies, by the participation ratio of their spins' sizes. The pattern's standard deviation is that in field of all the ESR lines together, resolved splittings included, from the couplings of all the cell's In, Ga and H, taken as those isotopes, over all directions, at a g of 2 and in a much greater field. It isn't one line's width, and where one nucleus gives most of it, ESR may see separate lines. In, Ga and Zn count as bonded to O within 2.65, 2.35 and 2.5 Å, and to H within 2.45, 2.2 and 2.25, and H to O within 1.3.", "film's_making": "The film is modelled by 6 cubic, periodic and stoichiometric cells of 156 atoms, with no surface and no hydrogen of their own. A learned potential cooled each from a melt, at 10 K/ps from 1,900 to 700 K, at no pressure. 2 more of this film's cells were dropped for beginning to crystallise. r²SCAN relaxed the cells to zero pressure, though a cube keeps a shear stress of about 1 GPa, and aged them: it put a vacancy (neutral, and +2) or a proton at each O, or a hydride beside each metal atom, relaxed, undid that and relaxed again, and kept any form that was over 0.04 eV lower with no O–O or metal–metal bond. A wider search can still find lower ones. A sputtered or ALD film isn't made so, and its structure may differ.", "known_errors": "Such a form is almost never the stable one, and many sites have none. Of about 2,100, 99% lay over the mean of the two neighbouring charges in HSE06, and a neutral H atom by 1.7 to 3.2 eV. In eight small radicals in r²SCAN, each element's largest principal values were on average within 3% of those of PySCF with all electrons. In another, whose spin lies in a p orbital of O, r²SCAN's isotropic part there was 50% too large, and HSE06's 4%. At a Zn with spin in its d shell, the core's term that is left out can exceed the isotropic coupling. In six defects' cells in r²SCAN, four k-points moved the largest isotropic coupling by at most 3%, though in three the gap closed, so a larger cell, which wasn't tried, might not hold the electron so. LAK's and HSE06's values are at r²SCAN's structure, and would differ at their own. No second code has repeated a film.", "lab_check": "Against the largest principal values at ten nuclei, of interstitial Zn in ZnSe, H in CaF₂, muonium in MgO and the radicals ZnH, GaO and InO, HSE06's median miss was 5%, with eight within 30%, which passes our bars of 15% and three quarters. r²SCAN's was 5%, and LAK's 6%. But the only Ga and In among them, in GaO and InO, were 46 and 68% too small in HSE06, 30 and 44% in r²SCAN, and 10 and 12% in LAK. We found no measured coupling of a vacancy, or in a film.", "series": "Hyperfine couplings: single H atoms in oxygen vacancies in amorphous In–Ga–Zn oxide (In:Ga:Zn = 1:1:4)", "cell": {"name": "cell 4, site 118", "atoms_with_no_defect": "In12 Ga12 Zn48 O84", "side_Å": 12.52, "film's_density_g/cm³": 5.7}, "charge": "0", "hydrogen_is": "H on metal", "metals_about_the_vacant_site_in_the_perfect_film": "GaZn2", "atoms_within_4_Å_of_the_defect_or_described_below,_by_their_numbers_in_this_cell,_xyz_in_Å": "the vacant site: -0.30 0.32 0.30; H 155: 0.00 0.00 0.00; Ga 18: 0.19 -1.43 0.86; Zn 59: 1.44 0.82 -0.56; Zn 34: -2.22 1.53 -0.07; O 148: -2.94 -0.21 -0.25; O 102: 1.78 -1.29 1.70; In 6: 0.01 1.28 2.93; O 151: 0.22 -2.80 -0.35; O 154: 1.86 -0.39 -2.12; Zn 68: 0.80 -2.04 -2.02; O 88: -1.11 -2.07 1.97; O 101: 1.11 2.67 -1.10; O 122: 1.49 2.41 2.01; O 139: 3.18 0.98 0.26; O 143: -0.27 1.24 -3.29; O 81: -2.25 2.77 -1.48; O 90: -1.01 -2.10 -2.75; Zn 28: -0.49 2.88 -2.24; In 4: -3.14 -1.76 1.22; Zn 47: 1.00 3.73 0.61; O 106: -3.13 2.71 1.13; Ga 20: 1.34 0.54 -3.64; In 7: -3.03 -1.43 -2.10; In 3: -2.13 3.73 2.64; O 126: -1.57 2.19 3.89", "about_this_form": ["In r²SCAN this form's highest filled level lies over the conduction edge or within 0.3 eV of it, so in a larger cell the band may take its electrons."], "electrons": "one more than O²⁻, OH⁻, H⁻ and H₂ need", "spin's_spread": {"r²SCAN": 0.034, "LAK": 0.033, "HSE06": 0.028}, "atom_with_the_most_spin_in_its_sphere": {"r²SCAN": "In 6", "LAK": "In 6", "HSE06": "In 6"}, "nuclei,_which_are_any_H_and_the_atoms_with_the_most_spin_or_contact_density": [{"nucleus": "¹H of atom 155", "neighbours_(and_how_many_O_each_metal_has)": "Ga at 1.68 Å (3 O), Zn at 1.75 Å (3 O); nearest O at 2.78 and 2.83 Å", "spin_in_s,_p_and_d": {"r²SCAN": "0.013 0.001 0.000", "LAK": "0.014 0.001 0.000", "HSE06": "0.012 0.001 0.000"}, "isotropic_coupling_MHz": {"r²SCAN": 54.1, "LAK": 56.6, "HSE06": 47.4}, "principal_values_MHz": {"r²SCAN": [51.3, 51.7, 59.2], "LAK": [53.9, 54.1, 61.7], "HSE06": [44.1, 44.6, 53.4]}}, {"nucleus": "¹¹⁵In of atom 6", "neighbours": "O at 2.06, 2.08 and 2.08 Å; nearest metal In at 3.27 Å", "from_the_defect_Å": 2.82, "in_the_perfect_film": "O at 2.08, 2.13, 2.13, 2.17 and 2.37 Å; nearest metal Zn at 3.03 Å", "moved_from_there_Å": 1.94, "spin_in_s,_p_and_d": {"r²SCAN": "0.148 0.082 0.003", "LAK": "0.158 0.088 -0.002", "HSE06": "0.173 0.081 0.006"}, "isotropic_coupling_MHz": {"r²SCAN": 4731, "LAK": 4998, "HSE06": 4961}, "principal_values_MHz": {"r²SCAN": [4642, 4645, 4907], "LAK": [4898, 4902, 5193], "HSE06": [4863, 4868, 5152]}}, {"nucleus": "¹⁷O of atom 126", "neighbours_(and_how_many_O_each_metal_has)": "Zn at 1.96 Å (4 O), In at 2.06 Å (3 O), In at 2.06 Å (4 O)", "from_the_defect_Å": 4.24, "in_the_perfect_film": "Zn at 1.96 Å (4 O), In at 2.07 Å (5 O), In at 2.08 Å (5 O)", "moved_from_there_Å": 0.24, "spin_in_s,_p_and_d": {"r²SCAN": "0.007 0.094 0.000", "LAK": "0.007 0.098 0.000", "HSE06": "0.008 0.096 0.000"}, "isotropic_coupling_MHz": {"r²SCAN": -64, "LAK": -66, "HSE06": -64}, "principal_values_MHz": {"r²SCAN": [-46, -46, -102], "LAK": [-49, -49, -101], "HSE06": [-45, -45, -103]}}, {"nucleus": "¹⁷O of atom 122", "neighbours_(and_how_many_O_each_metal_has)": "Ga at 1.83 Å (4 O), Zn at 1.99 Å (4 O), In at 2.08 Å (3 O)", "from_the_defect_Å": 3.24, "in_the_perfect_film": "Ga at 1.84 Å (4 O), Zn at 2.01 Å (4 O), In at 2.13 Å (5 O)", "moved_from_there_Å": 0.38, "spin_in_s,_p_and_d": {"r²SCAN": "0.008 0.061 0.000", "LAK": "0.008 0.064 0.000", "HSE06": "0.009 0.062 0.000"}, "isotropic_coupling_MHz": {"r²SCAN": -70.2, "LAK": -71.1, "HSE06": -74.0}, "principal_values_MHz": {"r²SCAN": [-58.0, -58.2, -94.2], "LAK": [-59.3, -59.7, -94.3], "HSE06": [-61.2, -61.4, -99.3]}}, {"nucleus": "⁶⁷Zn of atom 34", "neighbours": "O at 1.88, 1.89 and 1.91 Å; nearest metal Zn at 2.87 Å", "from_the_defect_Å": 2.3, "in_the_perfect_film": "O at 1.92, 1.98, 1.98 and 1.99 Å; nearest metal Zn at 3.02 Å", "moved_from_there_Å": 0.37, "spin_in_s,_p_and_d": {"r²SCAN": "0.003 0.004 0.003", "LAK": "0.002 0.003 0.004", "HSE06": "0.003 0.004 0.002"}, "isotropic_coupling_MHz": {"r²SCAN": 15.6, "LAK": 10.2, "HSE06": 14.5}, "principal_values_MHz": {"r²SCAN": [14.1, 14.8, 17.9], "LAK": [8.5, 9.3, 12.7], "HSE06": [13.1, 13.6, 16.8]}}, {"nucleus": "⁶⁷Zn of atom 59", "neighbours": "O at 1.93, 1.96 and 2.01 Å; H at 1.75 Å; nearest metal Ga at 2.94 Å", "from_the_defect_Å": 1.75, "in_the_perfect_film": "O at 1.89, 1.94, 1.99 and 2.08 Å; nearest metal Zn at 2.89 Å", "moved_from_there_Å": 0.21, "spin_in_s,_p_and_d": {"r²SCAN": "0.002 0.002 0.003", "LAK": "0.002 0.003 0.002", "HSE06": "0.002 0.002 0.002"}, "isotropic_coupling_MHz": {"r²SCAN": 8.3, "LAK": 9.3, "HSE06": 8.5}, "principal_values_MHz": {"r²SCAN": [7.3, 7.9, 9.8], "LAK": [8.3, 8.8, 10.8], "HSE06": [7.6, 8.1, 9.9]}}, {"nucleus": "¹¹⁵In of atom 3", "neighbours": "O at 2.04, 2.06, 2.08 and 2.08 Å; nearest metal Zn at 3.10 Å", "from_the_defect_Å": 4.53, "in_the_perfect_film": "O at 2.06, 2.07, 2.08, 2.08 and 2.53 Å; nearest metal Zn at 3.00 Å", "moved_from_there_Å": 0.11, "spin_in_s,_p_and_d": {"r²SCAN": "0.002 -0.002 0.000", "LAK": "0.001 -0.002 0.000", "HSE06": "0.002 -0.001 0.000"}, "isotropic_coupling_MHz": {"r²SCAN": 60.7, "LAK": 32.1, "HSE06": 44.9}, "principal_values_MHz": {"r²SCAN": [58.9, 61.4, 61.8], "LAK": [29.8, 33.0, 33.5], "HSE06": [43.3, 45.5, 46.0]}}], "ESR_pattern's_standard_deviation_mT": {"whole": {"r²SCAN": 485.7, "LAK": 513.0, "HSE06": 509.3}, "without_the_nucleus_that_adds_most": {"r²SCAN": 8.5, "LAK": 5.3, "HSE06": 5.9}}, "run_times": ["r²SCAN single point with spin, and hyperfine couplings, in VASP (156 atoms): 1,389 s on 16 vCPUs (Intel Xeon).", "LAK single point with spin, and hyperfine couplings, in VASP (156 atoms): 1,474 s on 16 vCPUs (Intel Xeon).", "HSE06 single point with spin, and hyperfine couplings, in VASP (156 atoms): 3,008 s on 32 vCPUs (AMD EPYC)."]}